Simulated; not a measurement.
{"formula": "Pb2Gd2O7", "space_group": "Fd-3m", "property": "relaxed structure and formation energy", "method": {"name": "r²SCAN", "program": "dft", "known_error": "On oxides and halides in our tests, it missed measured formation enthalpies by 0.07 eV per atom and volumes by 1% on average. Its competing phases and elements may have used any of our builds. Put on one zero, their energies agreed within 0.13 meV per atom in nine of ten, but about one magnetic run in fifty ended in another state."}, "notes": ["A learned potential took the relaxation's first steps, and DFT finished it. No distortion of lower symmetry was looked for, except any that an order of spins or orbitals brings, so the crystal may be unstable against one.", "The values with spin–orbit coupling rest on a further run, with no atom moved and the spins started along c. All the others leave it out. In our tests on four compounds of Pb, formation energies lay 0.12 eV per atom below measured enthalpies on average without the coupling, and 0.03 below with it.", "The hull is built from a list of measured and predicted phases of these elements, in the same method. Most of those were relaxed by a learned potential and then loosely by DFT, which in a few left the potential's cell as it was.", "Without spin–orbit coupling, which lowers free atoms of Tl, Pb, Bi and Po, the cohesive energy is too high.", "A label such as O1 counts that element's sites, in the structure's order.", "The formation energy is relative to fcc Pb, ferromagnetic hcp Gd and O₂ molecules.", "Our list of phases has no other structure of this formula, so none was compared.", "The gap in r²SCAN is typically 20 to 30% too narrow, by our tests.", "r²SCAN can choose the wrong magnetic order, or give one to a crystal that really has none."], "values": {"formation_energy_eV_per_atom": -2.283, "energy_above_hull_meV_per_atom": 0, "cohesive_energy_eV_per_atom": 5.33, "band_gap_eV": 1.47, "gap_is_direct": true, "least_direct_gap_eV": 1.47, "density_g_per_cm3": 9.0, "volume_Å3_per_atom": 14.11, "magnetic_order": "antiferromagnetic", "kind_of_order_is_decided_in_this_method": true, "net_moment_μB_per_formula_unit": 0.0, "formation_energy_with_spin_orbit_eV_per_atom": -2.237, "band_gap_with_spin_orbit_eV": 1.45, "dimensions_of_bonding": 3, "is_polar": false, "nearest_neighbours_Å": {"Pb–O": 2.16, "Gd–O": 2.33}, "neighbours": {"Pb": "6 O at 2.16 Å [PbO₆ octahedron, angles 78 to 102°]", "Gd": "8 O (2 at 2.33 and 6 at 2.52 Å) [GdO₈ cube]", "O1": "4 Gd at 2.33 Å", "O2": "2 Pb at 2.16 Å (123° apart) and 2 Gd at 2.52 Å"}, "shortest_distances_of_other_pairs_Å": {"Pb–Pb": 3.8, "Pb–Gd": 3.8, "Gd–Gd": 3.8}, "lowest_mixture_of_other_formulas": [{"formula": "PbO2", "space_group": "P4_2/mnm", "share_of_atoms": 0.545, "formation_energy_eV_per_atom": -0.964, "structure_is_from": "the Materials Project"}, {"formula": "Gd2O3", "space_group": "Ia-3", "share_of_atoms": 0.455, "formation_energy_eV_per_atom": -3.722, "structure_is_from": "the Materials Project"}], "energy_above_that_mixture_meV_per_atom": -65}, "structure": {"origin_choice": 2, "cell": {"a": 10.748}, "sites": [["Pb", "16c", 0, 0, 0], ["Gd", "16d", 0.5, 0.5, 0.5], ["O", "8b", 0.375, 0.375, 0.375], ["O", "48f", 0.3455, 0.125, 0.125]], "relaxed_in": "r²SCAN", "before_relaxation": {"source": "a guess, made by putting other elements into another crystal's structure, and relaxing or resizing it with learned potentials", "space_group": "Fd-3m", "origin_choice": 2, "cell": {"a": 10.754}, "sites": [["Pb", "16c", 0, 0, 0], ["Gd", "16d", 0.5, 0.5, 0.5], ["O", "8b", 0.375, 0.375, 0.375], ["O", "48f", 0.346, 0.125, 0.125]]}}, "notes_on_the_results": {"notes": ["Through its 6 O, Pb shares edges with 6 Gd, and corners with 6 Pb (Pb–O–Pb 123°). Through its 8 O, Gd shares edges with 6 Pb and 6 Gd.", "The relaxed crystal is itself among the listed phases, one built by analogy with a form of Pb₂Tb₂O₇.", "The band gap is direct, at Γ."]}, "run_times": {"relaxation_and_ground_state": ["The learned potential PET-OMat, first guess at the structure, which DFT may not use (22 atoms): 8 s on 4 vCPUs (AMD EPYC).", "r²SCAN single point, 6 runs (22 atoms, spin-polarised): from 15 s (3×3×3 k-mesh, light settings) to 35 s (5×5×5 k-mesh) on 4 vCPUs (Intel Xeon), summing to 2.3 min.", "r²SCAN single point, 4 runs (spin-polarised): from 11 s (22 atoms, 5×5×5 k-mesh) to 31 s (44 atoms, 32 k-points, light settings) on 16 vCPUs (Intel Xeon), summing to 86 s.", "r²SCAN relaxation (22 atoms, 3×3×3 k-mesh, spin-polarised, 5 steps): 5 s on 16 vCPUs (AMD EPYC).", "r²SCAN single point with band energies, 2 runs (22 atoms, 5×5×5 k-mesh, spin-polarised): 15 s (bands at 4 k-points) and 42 s (bands at 51 k-points) on 16 vCPUs (Intel Xeon).", "r²SCAN single point with band energies (22 atoms, 3×3×3 k-mesh, bands at 8 k-points, spin-polarised): 27 s on 4 vCPUs (Intel Xeon).", "r²SCAN+SOC single point with band energies (22 atoms, 3×3×3 k-mesh, bands at 8 k-points): 17 s on 16 vCPUs (AMD EPYC).", "Together these used 56 vCPU-minutes."]}}